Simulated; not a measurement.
{"formula": "GdTaO4", "space_group": "Cmc2_1", "property": "effective masses", "method": {"name": "r²SCAN without spin–orbit coupling or phonons, as the bare bands' conductivity masses, averaged over each edge's carriers at 300 K", "program": "The DFT code and BoltzTraP2 26.3.1", "known_error": "We have no test on magnets, whose masses depend strongly on the functional."}, "notes": ["A carrier's mass is the harmonic mean over directions.", "The distance to the next band is the least at one k-point, among the states within 0.1 eV of the edge.", "Spin–orbit coupling on its heavy atoms can change the masses markedly.", "The moments are held in their order, which a real crystal may have lost at 300 K. Another order, even of nearly the same energy, can halve or double a heavy mass.", "Coordinates of k are in the reciprocal axes of the conventional cell.", "The remaining notes are on the crystal's structure and ground state.", "In a wide-gap oxide of Ti, V, Nb, Ta, Mo or W, the gap in r²SCAN is typically 0 to 15% below the measured edge of absorption, by our tests.", "r²SCAN can choose the wrong magnetic order, or give one to a crystal that really has none."], "structure": {"cell": {"a": 3.88, "b": 14.958, "c": 5.468}, "sites": [["Gd", "4a", 0, 0.1865, 0], ["Ta", "4a", 0, 0.4152, 0.0564], ["O", "4a", 0, 0.0949, 0.6039], ["O", "4a", 0, 0.2995, 0.2739], ["O", "4a", 0, 0.3341, 0.7835], ["O", "4a", 0, 0.473, 0.398]], "relaxed_in": "r²SCAN", "starting_structure": "a calculated one from the Alexandria database"}, "values": {"electron_mass_mₑ": 1.6, "electron_masses_by_direction_mₑ": {"along a": 0.62, "along c": 5.8, "along b": 8.8}, "electron_density_of_states_mass_mₑ": 4.2, "effective_density_of_conduction_states_at_300_K_per_cm3": 2.2e+20, "conduction_bottom_at": "Γ", "distance_to_the_next_conduction_band_of_its_spin_eV": 0.05, "hole_mass_mₑ": 2.9, "hole_masses_by_direction_mₑ": {"along a": 1.2, "along c": 6.1, "along b": 23}, "hole_density_of_states_mass_mₑ": 7.7, "effective_density_of_valence_states_at_300_K_per_cm3": 5.3e+20, "valence_top_at": "near k = (0.48, 0.73, 0.32)", "distance_to_the_next_valence_band_of_its_spin_eV": 0.04}, "ground_state": {"method": "r²SCAN", "program": "dft", "energy_above_hull_meV_per_atom": 70, "magnetic_order": "antiferromagnetic"}, "notes_on_the_results": {"notes": ["The remaining notes are on the crystal's structure and ground state.", "The crystal lies 70 meV per atom above another structure of this formula, one from the Materials Project in space group P2/c."]}, "run_times": {"this_property": ["r²SCAN single point with band energies, 6 runs (12 atoms, 288 k-points, spin-polarised): from 17 s (bands at 1 k-point) to 52 s (bands at 320 k-points) on 16 vCPUs (AMD EPYC), summing to 3.8 min.", "BoltzTraP2, band interpolation and Boltzmann transport (12 atoms, 10 bands, 610 irreducible k-points): 9 s on 4 vCPUs (AMD EPYC).", "Together these used 61 vCPU-minutes."]}}